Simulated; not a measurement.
{"formula": "Ba2Ca3Al3Ge4", "space_group": "P-62m", "property": "plasma frequency and Fermi velocity", "method": {"name": "r²SCAN", "program": "The DFT code and BoltzTraP2 26.3.1", "known_error": "In our tests on 28 metals, its plasma frequencies missed the measured ones by 13% in the median and were mostly too high, most of all in the magnets Fe and FeSn, at 1.7 and 2.6 times the measured."}, "notes": ["BoltzTraP2 interpolated the bands from 154 irreducible k-points. The sums over the Fermi surface are at 300 K, without spin–orbit coupling. The plasma frequency is Drude's, unscreened. All electrons are taken to have one mean free path λ, which isn't calculated. Correlations that make electrons heavier are left out."], "values": {"plasma_frequency_eV": 2.34, "rms_fermi_velocity_1e5_m_per_s": 2.88, "resistivity_times_mean_free_path_1e-16_ohm_m2": 27.9, "lowest_plasma_frequency_eV": 1.35, "highest_plasma_frequency_eV": 3.57, "resistivity_times_mean_free_path_along_best_axis_1e-16_ohm_m2": 12.9, "resistivity_times_mean_free_path_along_worst_axis_1e-16_ohm_m2": 66.2}, "structure": {"cell": {"a": 9.407, "c": 4.315}, "sites": [["Ba", "2c", "1/3", "2/3", 0], ["Ca", "3g", 0.2434, 0, 0.5], ["Al", "3f", 0.7312, 0, 0], ["Ge", "1a", 0, 0, 0], ["Ge", "3g", 0.594, 0, 0.5]], "relaxed_in": "r²SCAN", "starting_structure": "a calculated one, made by putting other elements into a structure from the Materials Project or the Crystallography Open Database and relaxing it with the learned potential PET-OMat"}, "ground_state": {"method": "r²SCAN", "program": "dft", "energy_above_hull_meV_per_atom": 21, "magnetic_order": "none"}, "notes_on_the_results": {"notes": ["The plasma frequency is 1.35 eV in the ab plane and 3.57 along c, with a root mean square of 2.34. On their own k-mesh, these sums have 0.70 states per eV and atom at the Fermi level.", "The resistivity times λ is 66.2 × 10⁻¹⁶ Ω m² in the ab plane and 12.9 along c, with a harmonic mean of 27.9."]}, "run_times": {"this_property": ["r²SCAN single point with band energies (12 atoms, 225 k-points, bands at 30 k-points): 32 s on 4 vCPUs (AMD EPYC).", "r²SCAN single point with band energies, 4 runs (12 atoms, 225 k-points): from 15 s (bands at 64 k-points) to 31 s (bands at 320 k-points) on 16 vCPUs (AMD EPYC), summing to 92 s.", "BoltzTraP2, band interpolation and Boltzmann transport, 3 runs (12 atoms, 5 bands): from 3 s (30 irreducible k-points) to 4 s (154 irreducible k-points) on 4 vCPUs (Intel Xeon), summing to 11 s.", "Together these used 27 vCPU-minutes."]}}